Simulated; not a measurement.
{"formula": "Ba3ZnSb2O9", "space_group": "P6_3/mmc", "property": "relaxed structure and ground state", "method": {"name": "r²SCANh", "program": "dft", "in_general": "The crystal is relaxed with density functional theory in a plane-wave PAW code, using r²SCANh, a hybrid of r²SCAN with a tenth of exact exchange, with spin. DFT starts from a learned potential's guess (PET-MAD or PET-OMat) where that lies near the starting structure, and from the starting structure too where the guess goes far. A few collinear magnetic orders are tried wherever a moment survives, and the relaxation keeps the starting symmetry unless such an order lowers it. All this is at 0 K, for perfectly ordered crystals, without zero-point energy, spin–orbit coupling, a Hubbard U or long-range dispersion forces. Here r²SCAN relaxes each crystal first and searches its magnetic orders. r²SCANh then relaxes it again on a coarser k-mesh, and its energy is corrected to the usual mesh by the change that r²SCAN shows between the two. That leaves an error of about 2 meV per atom in an insulator, and up to 20 in a metal. Where both functionals give a crystal no moments and a gap of over 0.15 eV, and r²SCAN shows that the coarser mesh displaces its structure, that is corrected in the same way."}, "values": {"volume_Å3_per_atom": 14.29, "density_g_per_cm3": 6.7, "formation_energy_eV_per_atom": -2.329, "band_gap_eV": 4.09, "least_direct_gap_eV": 4.09, "magnetic_order": "none"}, "structure": {"cell": {"a": 5.852, "c": 14.45}, "sites": [["Ba", "2b", 0, 0, 0.25], ["Ba", "4f", "1/3", "2/3", 0.0879], ["Zn", "2a", 0, 0, 0], ["Sb", "4f", "1/3", "2/3", 0.6517], ["O", "6h", 0.5191, 0.0382, 0.25], ["O", "12k", 0.1697, 0.3394, 0.5843]], "relaxed_in": "r²SCANh", "starting_structure": "a measured one from the Crystallography Open Database", "before_relaxation": {"space_group": "P6_3/mmc", "cell": {"a": 5.854, "c": 14.45}, "sites": [["Ba", "2b", 0, 0, 0.25], ["Ba", "4f", "1/3", "2/3", 0.0898], ["Zn", "2a", 0, 0, 0], ["Sb", "4f", "1/3", "2/3", 0.6518], ["O", "6h", 0.5191, 0.0382, 0.25], ["O", "12k", 0.1693, 0.3386, 0.5843]]}}, "measured": ["Measured at an unlisted temperature: a = 5.854 Å and c = 14.450 Å (Lufaso et al., Chemistry of Materials, 2005; COD 4000605). The relaxed volume is 0.1% smaller. In the measured cell, the relaxed fractional coordinates put every atom within 0.03 Å of its measured place."], "notes_on_the_results": {"notes": ["Relaxed Ba₃ZnSb₂O₉: space group P6_3/mmc, 30 atoms in the primitive cell, 14.29 Å³ per atom, 6.70 g/cm³", "Neighbours: Ba1 has 12 O (6 at 2.93 and 6 at 2.95 Å) [BaO₁₂ anticuboctahedron]. Ba2 has 12 O (6 at 2.93, 3 at 2.99 and 3 at 3.01 Å) [BaO₁₂ cuboctahedron]. Zn has 6 O at 2.11 Å [ZnO₆ octahedron]. Sb has 6 O (3 at 1.92 and 3 at 2.06 Å) [SbO₆ octahedron, angles 78 to 97°]. O1 has 2 Sb at 2.06 Å (87° apart) and 4 Ba (2 at 2.93 and 2 at 3.01 Å). O2 has 1 Sb at 1.92 Å, 1 Zn at 2.11 Å (Sb–O–Zn 175°) and 4 Ba (2 at 2.93, 1 at 2.95 and 1 at 2.99 Å). The shortest Sb–Sb distance is 2.84 Å, Ba–Sb 3.46 Å and Ba–Zn 3.61 Å.", "Formation energy: −2.329 eV per atom, from bcc Ba (space group Im-3m), hcp Zn (space group P6_3/mmc), rhombohedral Sb (space group R-3m) and O₂ molecules.", "Magnetism: no moments.", "r²SCAN had relaxed the crystal to 14.39 Å³ per atom.", "Band gap (r²SCANh): 4.09 eV, direct, at Γ. On this structure r²SCAN's gap is 3.20 eV, and direct."]}, "run_times": {"this_calculation": ["r²SCAN single point, 2 runs (30 atoms): 13 s (18 k-points) and 31 s (32 k-points, spin-polarised) on 4 vCPUs (Intel Xeon).", "r²SCAN single point, 2 runs (30 atoms, 147 k-points): 8 to 9 s each on 16 vCPUs (AMD EPYC).", "r²SCAN relaxation (30 atoms, 32 k-points, 6 steps): 8 s on 16 vCPUs (AMD EPYC).", "r²SCANh relaxation (30 atoms, 18 k-points, 6 steps): 3.4 min on 16 vCPUs (Intel Xeon).", "r²SCAN single point with band energies (30 atoms, 32 k-points, bands at 40 k-points): 16 s on 16 vCPUs (Intel Xeon).", "r²SCAN single point with band energies (30 atoms, 32 k-points, bands at 3 k-points): 16 s on 4 vCPUs (Intel Xeon).", "r²SCANh single point (30 atoms, 32 k-points): 90 s on 16 vCPUs (AMD EPYC).", "Together these used 94 vCPU-minutes."]}}